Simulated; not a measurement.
{"formula": "K3LaPu2S6", "space_group": "C2/m", "property": "relaxed structure and formation energy", "method": {"name": "r²SCAN+rVV10", "program": "dft", "known_error": "On compounds of Pa to Cm in our tests, with or without rVV10, it missed over 50 measured formation enthalpies by 0.07 to 0.08 eV per atom and 147 volumes by 2.2% on average."}, "notes": ["A learned potential took the relaxation's first steps, and DFT finished it. No distortion of lower symmetry was looked for, except any that an order of spins or orbitals brings, so the crystal may be unstable against one.", "The values with spin–orbit coupling rest on a further run, with no atom moved and the spins started along c. All the others leave it out. With Pa to Cm we haven't tested the coupling's effect on the formation energy against measurement, and it can differ much between functionals and between programs.", "The hull is built from a list of measured and predicted phases of these elements, in the same method. Most of those were relaxed by a learned potential and then loosely by DFT, which in a few left the potential's cell as it was.", "In our tests the cohesive energies of Th to Cm missed by up to 1 eV per atom.", "The density takes Pu's mass number as 244.", "A label such as K1 counts that element's sites, in the structure's order.", "Our list of phases has no other structure of this formula, so none was compared.", "A partly filled 5f shell has several states in r²SCAN, and a calculation can end in one that is up to 0.1 eV per atom above the lowest, with another gap and another ranking of the magnetic orders.", "The moments on plutonium are the spins alone, without the orbital moment, which opposes the spin and is usually as large or larger. The real moments on plutonium, and their order, may be quite different, or they may vanish. With five 5f electrons plutonium's real moment is about 1 μB at most, and with six it is zero, so a larger spin here doesn't mean a larger real moment.", "Plutonium has no stable isotope, so this crystal is radioactive.", "r²SCAN+rVV10 can choose the wrong magnetic order, or give one to a crystal that really has none."], "caution": "Some of these results are doubtful; see the notes after them.", "structure": {"cell": {"a": 7.272, "b": 12.514, "c": 7.629, "beta": 108.52}, "sites": [["K", "2a", 0, 0, 0], ["K", "4g", 0, 0.3345, 0], ["La", "2d", 0, 0.5, 0.5], ["Pu", "4h", 0, 0.1668, 0.5], ["S", "4i", 0.2289, 0, 0.7079], ["S", "8j", 0.2396, 0.3295, 0.7084]], "relaxed_in": "r²SCAN+rVV10", "before_relaxation": {"source": "a calculated one from the Alexandria database", "space_group": "C2/m", "cell": {"a": 7.236, "b": 12.533, "c": 7.73, "beta": 108.2}, "sites": [["K", "2a", 0, 0, 0], ["K", "4g", 0, 0.3339, 0], ["La", "2d", 0, 0.5, 0.5], ["Pu", "4h", 0, 0.1667, 0.5], ["S", "4i", 0.2238, 0, 0.7032], ["S", "8j", 0.2397, 0.328, 0.7028]]}}, "values": {"formation_energy_eV_per_atom": -2.048, "energy_above_hull_meV_per_atom": 1, "cohesive_energy_eV_per_atom": 4.79, "band_gap_eV": 0.73, "gap_is_direct": true, "least_direct_gap_eV": 0.73, "density_g_per_cm3": 4.72, "volume_Å3_per_atom": 27.43, "magnetic_order": "ferromagnetic", "kind_of_order_is_decided_in_this_method": false, "net_moment_μB_per_formula_unit": 10.0, "formation_energy_with_spin_orbit_eV_per_atom": -2.036, "band_gap_with_spin_orbit_eV": 0.68, "dimensions_of_bonding": 3, "is_polar": false, "nearest_neighbours_Å": {"Pu–S": 2.82, "La–S": 2.89, "K–S": 3.17}, "neighbours": {"K1": "6 S (2 at 3.18 and 4 at 3.23 Å) [KS₆ octahedron, angles 81 to 99°]", "K2": "6 S (2 at 3.17, 2 at 3.22 and 2 at 3.23 Å) [KS₆ octahedron, angles 80 to 100°]", "La": "6 S (4 at 2.89 and 2 at 2.90 Å) [LaS₆ octahedron, angles 85 to 95°]", "Pu": "6 S (4 at 2.82 and 2 at 2.83 Å) [PuS₆ octahedron, angles 84 to 94°]", "S1": "2 Pu at 2.82 Å, 1 La at 2.90 Å and 3 K (1 at 3.18 and 2 at 3.22 Å)", "S2": "2 Pu at 2.82 and 2.83 Å, 1 La at 2.89 Å and 3 K (1 at 3.17 and 2 at 3.23 Å)"}, "lowest_mixture_of_other_formulas": [{"formula": "KPuS2", "space_group": "R-3m", "share_of_atoms": 0.667, "formation_energy_eV_per_atom": -1.972, "structure_is_by_analogy": true}, {"formula": "KLaS2", "space_group": "R-3m", "share_of_atoms": 0.333, "formation_energy_eV_per_atom": -2.205, "structure_is_from": "the Materials Project"}], "energy_above_that_mixture_meV_per_atom": 1}, "notes_on_the_results": {"notes": ["Through its 6 S, La shares edges with 6 Pu. Through its 6 S, Pu shares edges with 3 La and 3 Pu. That count leaves out K.", "The formation energy is relative to bcc K, double hcp La, distorted δ-Pu (not its usual form, antiferromagnetic in r²SCAN+rVV10, unlike the real metal) and orthorhombic S₈.", "The magnetic order is undecided, since the lowest states are too close to rank with confidence.", "The gap depends on the order: in r²SCAN+rVV10 and on the same k-points, another state, with opposed spins and no net moment, has a gap that is 0.20 eV wider.", "The band gap is direct, at Γ. Both edges of the gap belong to the majority spin. r²SCAN puts the filled 5f levels of plutonium too high and the empty ones too low, so the real gap may be much wider than r²SCAN's."]}, "run_times": {"relaxation_and_ground_state": ["The learned potential PET-OMat, first guess at the structure, which DFT may not use (12 atoms): 7 s on 4 vCPUs (AMD EPYC).", "r²SCAN+rVV10 single point (12 atoms, 30 k-points, spin-polarised): 2.3 min on 4 vCPUs (Intel Xeon).", "r²SCAN+rVV10 single point, 15 runs (spin-polarised): from 29 s (12 atoms, 4×4×4 k-mesh, light settings) to 2.3 min (24 atoms, 32 k-points, light settings) on 16 vCPUs (Intel Xeon), summing to 20 min.", "r²SCAN+rVV10 relaxation, 2 runs (spin-polarised): 2.2 min (24 atoms, 30 k-points, 4 steps) and 3.2 min (12 atoms, 4×4×4 k-mesh, 6 steps) on 16 vCPUs (Intel Xeon).", "r²SCAN+rVV10 single point with band energies, 3 runs (12 atoms, spin-polarised): from 31 s (32 k-points, bands at 14 k-points) to 2.0 min (150 k-points, bands at 5 k-points) on 16 vCPUs (Intel Xeon), summing to 4.6 min.", "r²SCAN+rVV10+SOC single point with band energies (12 atoms, 32 k-points, bands at 14 k-points): 2.9 min on 16 vCPUs (AMD EPYC).", "Together these used 8.9 vCPU-hours."]}}